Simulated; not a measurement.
{"formula": "Sn3AsTe2", "space_group": "C2/c", "property": "band gap", "method": {"name": "HSE06, without phonons or spin–orbit coupling, but for the values that name the coupling", "program": "dft", "known_error": "In our tests HSE06 closed several narrow gaps, of up to 0.3 eV, and an optical one of 0.75 eV. A zero can also be false where the real crystal has a lower symmetry."}, "notes": ["The calculation keeps the crystal's symmetry, so it could miss a gap that needs orbitals or charges to order, or atoms to pair."], "structure": {"cell": {"a": 13.788, "b": 6.1, "c": 8.602, "beta": 108.09}, "sites": [["Sn", "4e", 0, 0.0177, 0.25], ["Sn", "8f", 0.1464, 0.4979, 0.073], ["As", "4e", 0, 0.4882, 0.25], ["Te", "8f", 0.1719, 0.0027, 0.586]], "relaxed_in": "r²SCAN+rVV10", "starting_structure": "a calculated one from the Alexandria database"}, "values": {"band_gap_eV": 0.0, "band_gap_with_spin_orbit_eV": 0.0}, "ground_state": {"method": "r²SCAN+rVV10", "program": "dft", "energy_above_hull_meV_per_atom": 43, "band_gap_eV": 0.0, "band_gap_with_spin_orbit_eV": 0.0, "magnetic_order": "none"}, "notes_on_the_results": {"notes": ["When HSE06 is made self-consistent with spin–orbit coupling, there is still no gap."]}, "run_times": {"this_property": ["HSE06 single point with band energies (12 atoms, 50 k-points, bands at 9 k-points): 79 s on 16 vCPUs (Intel Xeon).", "r²SCAN+SOC single point with band energies (12 atoms, 96 k-points, with a search for the band edges over many further k-points): 36 s on 16 vCPUs (Intel Xeon).", "HSE06+SOC single point with band energies (12 atoms, 50 k-points, bands at 1 k-point): 3.9 min on 16 vCPUs (AMD EPYC).", "r²SCAN single point (12 atoms, 30 k-points): 14 s on 4 vCPUs (Intel Xeon).", "r²SCAN single point (12 atoms, 288 k-points): 21 s on 16 vCPUs (Intel Xeon).", "r²SCAN single point with band energies (12 atoms, 162 k-points, bands at 199 k-points): 39 s on 16 vCPUs (Intel Xeon).", "Together these used 1.8 vCPU-hours."]}}